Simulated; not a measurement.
{"formula": "Ti4GeSiN2", "space_group": "P-6m2", "property": "Bader charges", "method": {"name": "r²SCAN, with Bader's analysis of the density", "program": "our DFT code", "known_error": "In our tests on over 100 crystals, our DFT code's and VASP's mean charges of an element differed by 0.01 e in the median, and by about 0.3 e at most, in perchlorates, where our DFT code's match a calculation with all the electrons."}, "notes": ["A Bader charge is not an oxidation state: in a salt it's usually smaller, and in an alloy it also counts how the atoms share the space.", "Our own script averages the atoms' charges, and gives any maximum of the density on a bond between two like atoms of a non-metal or metalloid to those atoms.", "Electrons between the atoms, as in an electride, count as an atom's unless the density has a maximum there."], "values": {"mean_charges_e": {"Ti": 1.49, "Ge": -1.07, "Si": -1.13, "N": -1.87}, "mean_basin_volumes_Å3": {"Ti": 9.2, "Ge": 20.4, "Si": 19.9, "N": 11.3}}, "structure": {"cell": {"a": 2.998, "c": 12.832}, "sites": [["Ti", "2g", 0, 0, 0.3435], ["Ti", "2h", "1/3", "2/3", 0.1613], ["Ge", "1a", 0, 0, 0], ["Si", "1d", "1/3", "2/3", 0.5], ["N", "2i", "2/3", "1/3", 0.2519]], "relaxed_in": "r²SCAN", "starting_structure": "a calculated one from the Open Quantum Materials Database"}, "ground_state": {"method": "r²SCAN", "program": "our DFT code", "energy_above_hull_meV_per_atom": 44, "magnetic_order": "none"}, "run_times": {"this_property": ["Our DFT code, r²SCAN single point with Bader charges (8 atoms, 1,156 k-points): 25 s on 4 vCPUs (AMD EPYC)."]}}